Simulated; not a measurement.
{"formula": "Mn2VSe3", "space_group": "P2_1/m", "property": "Bader charges", "method": {"name": "r²SCAN+rVV10, with Bader's analysis of the density", "program": "our DFT code", "known_error": "In our tests on over 100 crystals, our DFT code's and VASP's mean charges of an element differed by 0.01 e in the median, and by about 0.3 e at most, in perchlorates, where our DFT code's match a calculation with all the electrons."}, "notes": ["Sites are numbered by element in the order of the structure's list, and are given only where an element's atoms differ by 0.05 e or more.", "A Bader charge is not an oxidation state: in a salt it's usually smaller, and in an alloy it also counts how the atoms share the space.", "Our own script averages the atoms' charges, and gives any maximum of the density on a bond between two like atoms of a non-metal or metalloid to those atoms.", "Electrons between the atoms, as in an electride, count as an atom's unless the density has a maximum there.", "The remaining notes are on the crystal's structure and ground state.", "Without a U, r²SCAN+rVV10 can turn an insulating sulfide or selenide with moments into a metal, as r²SCAN did GaV₄S₈ in our tests, though most such metals had no gap in HSE06 either.", "r²SCAN+rVV10 can give a metal moments that are too large, or that the real one lacks, and can choose the wrong order.", "r²SCAN's large moments on Mn made several metals' volumes over 5% too large in our tests."], "caution": "The crystal's structure or ground state is in some doubt; see the notes after the results.", "values": {"mean_charges_e": {"Mn": 0.91, "V": 1.15, "Se": -0.99}, "charges_of_unlike_sites_e": {"Mn1": 0.85, "Mn2": 0.98}, "mean_basin_volumes_Å3": {"Mn": 13.5, "V": 11.8, "Se": 29.8}}, "structure": {"cell": {"a": 6.936, "b": 3.806, "c": 9.792, "beta": 97.55}, "sites": [["Mn", "2e", 0.0941, 0.25, 0.4139], ["Mn", "2e", 0.6259, 0.25, 0.0778], ["V", "2e", 0.1806, 0.25, 0.7092], ["Se", "2e", 0.5386, 0.25, 0.8206], ["Se", "2e", 0.7234, 0.25, 0.4637], ["Se", "2e", 0.9781, 0.25, 0.1637]], "relaxed_in": "r²SCAN+rVV10", "starting_structure": "a calculated one from the Alexandria database"}, "ground_state": {"method": "r²SCAN+rVV10", "program": "our DFT code", "energy_above_hull_meV_per_atom": 184, "magnetic_order": "antiferromagnetic"}, "notes_on_the_results": {"notes": ["The remaining notes are on the crystal's structure and ground state.", "The crystal's relaxation moved far from the starting structure."]}, "run_times": {"this_property": ["Our DFT code, r²SCAN+rVV10 single point with Bader charges (24 atoms, 180 k-points, spin-polarised): 1.9 min on 16 vCPUs (AMD EPYC)."]}}